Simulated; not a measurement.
{"formula": "NaHgSb", "space_group": "P6_3mc", "property": "band gap", "method": {"name": "HSE06, without phonons or spin–orbit coupling, but for the values that name the coupling", "program": "dft", "known_error": "In our tests HSE06 closed several narrow gaps, of up to 0.3 eV, and an optical one of 0.75 eV. A zero can also be false where the real crystal has a lower symmetry."}, "caution": "The crystal's structure or ground state is in some doubt; see the notes after the results.", "structure": {"cell": {"a": 4.789, "c": 7.734}, "sites": [["Na", "2a", 0, 0, 0], ["Hg", "2b", "1/3", "2/3", 0.18], ["Sb", "2b", "1/3", "2/3", 0.7892]], "relaxed_in": "r²SCAN+rVV10", "starting_structure": "a calculated one from the Open Quantum Materials Database"}, "values": {"band_gap_eV": 0.0, "band_gap_with_spin_orbit_eV": 0.0}, "ground_state": {"method": "r²SCAN+rVV10", "program": "dft", "energy_above_hull_meV_per_atom": 0, "band_gap_eV": 0.0, "band_gap_with_spin_orbit_eV": 0.0, "magnetic_order": "none"}, "notes_on_the_results": {"notes": ["The valence and conduction bands overlap, by at least 0.12 eV.", "When HSE06 is made self-consistent with spin–orbit coupling, any gap is still under 0.05 eV.", "The remaining notes are on the crystal's structure and ground state.", "Only estimates put some other structures of this formula higher, so one may still be lower. They rest partly on a stored DFT result in the DFT code's r²SCAN, shifted by a fit to the scale of the DFT code's r²SCAN+rVV10, and partly on structures that a learned potential relaxed, and DFT didn't."]}, "run_times": {"this_property": ["HSE06 single point with band energies (6 atoms, 144 k-points, bands at 3 k-points): 60 s on 16 vCPUs (Intel Xeon).", "HSE06+SOC single point with band energies (6 atoms, 144 k-points, bands at 2 k-points): 9.8 min on 16 vCPUs (Intel Xeon).", "Together these used 2.9 vCPU-hours."]}}